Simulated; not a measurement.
{"formula": "PtAuZn2", "space_group": "P4/mmm", "property": "relaxed structure and formation energy", "method": {"name": "r²SCAN", "program": "our DFT code", "known_error": "On alloys and other crystals with few anions or none in our tests, it missed measured formation enthalpies by 0.05 eV per atom and volumes by 1.5% on average. Its competing phases and elements may have used any of our builds. Put on one zero, their energies agreed within 0.13 meV per atom in nine of ten, but about one magnetic run in fifty ended in another state."}, "notes": ["A learned potential took the relaxation's first steps, and DFT finished it. No distortion of lower symmetry was looked for, except any that an order of spins or orbitals brings, so the crystal may be unstable against one.", "The values with spin–orbit coupling rest on a further run, with no atom moved. All the others leave it out. In our tests on six compounds, our DFT code and VASP differed by 0.01 eV per atom on average in the coupling's effect on the formation energy.", "The hull is built from a list of measured and predicted phases of these elements, in the same method. Most of those were relaxed by a learned potential and then loosely by DFT, which in a few left the potential's cell as it was.", "In our tests the cohesive energies of 22 transition metals missed by 0.4 eV per atom on average, and a compound carries its elements' errors in proportion.", "The states at the Fermi level are averaged over about 0.1 eV.", "The formation energy is relative to fcc Pt, fcc Au and hcp Zn."], "caution": "Some of these results are doubtful; see the notes after them.", "structure": {"cell": {"a": 2.867, "c": 7.265}, "sites": [["Pt", "1a", 0, 0, 0], ["Au", "1b", 0, 0, 0.5], ["Zn", "2h", 0.5, 0.5, 0.2358]], "relaxed_in": "r²SCAN", "before_relaxation": {"source": "a calculated one from the Alexandria database", "space_group": "P4/mmm", "cell": {"a": 2.929, "c": 7.209}, "sites": [["Pt", "1a", 0, 0, 0], ["Au", "1b", 0, 0, 0.5], ["Zn", "2h", 0.5, 0.5, 0.2362]]}}, "values": {"formation_energy_eV_per_atom": -0.417, "energy_above_hull_meV_per_atom": 15, "cohesive_energy_eV_per_atom": 3.43, "band_gap_eV": 0.0, "states_at_fermi_level_per_eV_per_atom": 0.3, "unenhanced_sommerfeld_coefficient_mJ_per_K2_per_mol_of_atoms": 0.7, "density_g_per_cm3": 14.54, "volume_Å3_per_atom": 14.93, "magnetic_order": "none", "formation_energy_with_spin_orbit_eV_per_atom": -0.405, "band_gap_with_spin_orbit_eV": 0.0, "states_at_fermi_level_with_spin_orbit_per_eV_per_atom": 0.3, "dimensions_of_bonding": 3, "is_polar": false, "nearest_neighbours_Å": {"Pt–Zn": 2.65, "Au–Zn": 2.79}, "neighbours": {"Pt": "8 Zn at 2.65 Å and 4 Pt at 2.87 Å [cuboctahedron]", "Au": "8 Zn at 2.79 Å and 4 Au at 2.87 Å [cuboctahedron]", "Zn": "4 Pt at 2.65 Å, 4 Au at 2.79 Å and 4 Zn at 2.87 Å [cuboctahedron]"}, "shortest_distances_of_other_pairs_Å": {"Pt–Au": 3.63}, "lowest_mixture_of_other_formulas": [{"formula": "AuZn", "space_group": "P2_13", "share_of_atoms": 0.5, "formation_energy_eV_per_atom": -0.232, "structure_is_by_analogy": true}, {"formula": "PtZn", "space_group": "P4/mmm", "share_of_atoms": 0.5, "formation_energy_eV_per_atom": -0.632, "structure_is_from": "the Materials Project"}], "energy_above_that_mixture_meV_per_atom": 15}, "notes_on_the_results": {"notes": ["The AuZn in the mixture lies 10 meV per atom below a measured form, which is in space group Pm-3m (COD 1510322).", "Learned potentials relaxed some other structures of this formula and put them higher, and DFT didn't calculate them, so one may still be lower. The nearest is in space group Fm-3m, and is estimated to lie about 35 meV per atom higher.", "The relaxed crystal is itself among the listed phases, one from Alexandria.", "No lower state came from starting with parallel spins."]}, "run_times": {"relaxation_and_ground_state": ["The learned potential PET-MAD, first guess at the structure, which DFT may not use (4 atoms): 10 s on 4 vCPUs (Intel Xeon).", "Our DFT code, r²SCAN single point, 4 runs (4 atoms): from 5 s (144 k-points, spin-polarised) to 9 s (576 k-points, spin-polarised, light settings) on 4 vCPUs (AMD EPYC), summing to 27 s.", "Our DFT code, r²SCAN relaxation (4 atoms, 600 k-points, 6 steps): 14 s on 4 vCPUs (AMD EPYC).", "Our DFT code, r²SCAN relaxation (4 atoms, 3,468 k-points, 5 steps): 12 s on 16 vCPUs (AMD EPYC).", "Our DFT code, r²SCAN single point with band energies (4 atoms, 726 k-points, bands at 329 k-points): 12 s on 4 vCPUs (AMD EPYC).", "Our DFT code, r²SCAN single point with density of states (4 atoms, 2,250 k-points): 17 s on 4 vCPUs (AMD EPYC).", "Our DFT code, r²SCAN+SOC single point with density of states (4 atoms, 2,250 k-points): 8 s on 16 vCPUs (AMD EPYC).", "Together these used 11 vCPU-minutes."]}}